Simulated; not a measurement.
{"formula": "Zr2AlC", "space_group": "P6_3/mmc", "property": "plasma frequency and Fermi velocity", "method": {"name": "r²SCAN", "program": "The DFT code and BoltzTraP2 26.3.1", "known_error": "In our tests on 28 metals, its plasma frequencies missed the measured ones by 13% in the median and were mostly too high, most of all in the magnets Fe and FeSn, at 1.7 and 2.6 times the measured."}, "notes": ["BoltzTraP2 interpolated the bands from 132 irreducible k-points. The sums over the Fermi surface are at 300 K, without spin–orbit coupling. The plasma frequency is Drude's, unscreened. All electrons are taken to have one mean free path λ, which isn't calculated. Correlations that make electrons heavier are left out."], "structure": {"cell": {"a": 3.319, "c": 14.583}, "sites": [["Zr", "4f", "1/3", "2/3", 0.5868], ["Al", "2c", "1/3", "2/3", 0.25], ["C", "2a", 0, 0, 0]], "relaxed_in": "r²SCAN", "starting_structure": "a calculated one from the Materials Project"}, "values": {"plasma_frequency_eV": 3.89, "rms_fermi_velocity_1e5_m_per_s": 5.88, "resistivity_times_mean_free_path_1e-16_ohm_m2": 19.5, "lowest_plasma_frequency_eV": 1.91, "highest_plasma_frequency_eV": 4.57, "resistivity_times_mean_free_path_along_best_axis_1e-16_ohm_m2": 14.5, "resistivity_times_mean_free_path_along_worst_axis_1e-16_ohm_m2": 63.0}, "ground_state": {"method": "r²SCAN", "program": "dft", "energy_above_hull_meV_per_atom": 47, "magnetic_order": "none"}, "notes_on_the_results": {"notes": ["The plasma frequency is 4.57 eV in the ab plane and 1.91 along c, with a root mean square of 3.89.", "The resistivity times λ is 14.5 × 10⁻¹⁶ Ω m² in the ab plane and 63.0 along c, with a harmonic mean of 19.5."]}, "run_times": {"this_property": ["r²SCAN single point with band energies, 2 runs (8 atoms, 432 k-points): 9 s (bands at 72 k-points) and 12 s (bands at 132 k-points) on 4 vCPUs (AMD EPYC).", "r²SCAN single point with band energies (8 atoms, 432 k-points, bands at 320 k-points): 9 s on 16 vCPUs (AMD EPYC).", "BoltzTraP2, band interpolation and Boltzmann transport, 2 runs (8 atoms, 5 bands): 5 s (72 irreducible k-points) and 6 s (132 irreducible k-points) on 4 vCPUs (AMD EPYC).", "Together these used 4.5 vCPU-minutes."]}}